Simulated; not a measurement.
{"formula": "AlP", "space_group": "F-43m", "property": "band gap's change with temperature", "method": {"name": "the non-adiabatic theory of Allen, Heine and Cardona, with r²SCAN's electrons and harmonic phonons from displaced atoms in a supercell, and a learned potential's thermal expansion", "program": "VASP 6.6.1, with our DFT code for the Born charges, the electronic permittivity and the expansion's effect on the gap; UPET 0.3.1 for the learned potentials; phonopy 4.13.0 to test the phonons; and our own scripts for the force constants, the longest polar waves, Fröhlich's estimate and the expansion", "known_error": "In our tests on tetrahedral group IV, III–V and II–VI semiconductors, 12 slopes near 300 K were typically 12% off measurement, mostly too gentle, and 15 zero-point shifts 40% off (most against the values in Miglio et al., arXiv:2011.12765), mostly too large in size, but other crystals may err far more: in LiH the method missed nearly all of the gap's measured fall from 0 to 300 K."}, "notes": ["Each shift, and each change of the cell, is from the static crystal, whose atoms are at rest. A band edge's shift is positive upward in energy. The edges' wave vectors are the ground state's, and a real or warm crystal may order its valleys otherwise. Excitons, spin–orbit coupling and the phonons' anharmonicity are left out.", "The thermal expansion is by the quasi-harmonic approximation to first order, in the learned potential PET-OMAD, on a structure that the potential relaxed and DFT didn't. Its strains are put on the cell that is given, and DFT gives their effect on the gap.", "Such potentials' expansions are typically 10 to 20% off measurement, and sometimes far more.", "The phonons were calculated in one supercell, of 54 atoms and with one wave vector for its electrons, and interpolated to a mesh of 32×32×32, with a correction for longer polar waves.", "The interpolation has the atoms' dipoles but not their quadrupoles, which overstates the piezoelectric coupling to sound, and can steepen the gap's fall by a few hundredths of a meV/K.", "Fröhlich's binding, αħω, is what the field of the polar phonons alone would give a carrier at its band edge, and is only for comparison. Its mass is the square of the mean of √m over directions and over the edge's bands, a polar phonon's energy from the edge.", "The gap at 300 K is the ground state's gap plus the shift, so it has that gap's error.", "The remaining notes are on the crystal's structure and ground state.", "The gap in r²SCAN is typically 20 to 30% too narrow, by our tests."], "values": {"slope_at_300_K_meV_per_K": -0.34, "zero_point_shift_meV": -93, "shift_at_300_K_meV": -157, "change_from_0_to_300_K_meV": -64, "band_gap_at_300_K_in_r²SCAN_eV": 1.77, "by_vibrations_at_a_fixed_lattice": {"slope_at_300_K_meV_per_K": -0.35, "zero_point_shift_meV": -102, "shift_at_300_K_meV": -167}, "by_thermal_expansion": {"slope_at_300_K_meV_per_K": 0.02, "zero_point_shift_meV": 9, "shift_at_300_K_meV": 10}, "valence_edge_at_a_fixed_lattice": {"at": "Γ", "slope_at_300_K_meV_per_K": 0.23, "zero_point_shift_meV": 61, "shift_at_300_K_meV": 104}, "conduction_edge_at_a_fixed_lattice": {"at": "X", "slope_at_300_K_meV_per_K": -0.13, "zero_point_shift_meV": -41, "shift_at_300_K_meV": -63}, "frohlich_coupling": {"hole": 0.4, "electron": 0.27}, "frohlich_binding_meV": {"hole": 25, "electron": 17}, "frohlich_mass_m_e": {"hole": 0.74, "electron": 0.35}, "mean_electronic_permittivity": 7.3, "mean_static_permittivity": 9.5, "mean_polar_phonon_meV": 62, "mean_phonon_meV": 38, "rms_displacement_along_one_axis_pm": {"Al": {"0 K": 5.1, "300 K": 8.6}, "P": {"0 K": 4.8, "300 K": 8.2}}, "volume_change_in_a_learned_potential_percent": {"0 K": 0.51, "300 K": 0.57}}, "measured": ["The measured band gap is 2.5 eV, an indirect gap, at an unstated temperature, taken here to be of the form with space group F-43m (quoted by Ahmed et al., RSC Advances, 2026).", "A measured gap includes the effects of vibrations and of spin–orbit coupling, which usually narrow it, and an optical one is lower again by the exciton's binding. Where the gap is indirect, a value that isn't said to be direct or indirect may be the lowest direct gap.", "Measured: band gap 2.43 eV (zinc blende, 298 K).", "Measured: band gap 2.45 eV (300 K, indirect).", "Measured: band gap 2.45 eV (300 K, indirect absorption edge).", "Measured: electronic permittivity 7.5 (300 K).", "Measured: electronic permittivity 7.5 (sphalerite, derived from refractive index measurements).", "Measured: electronic permittivity 7.4 (cubic).", "Measured: static permittivity 9.8 (compilation).", "Measured: static permittivity 9.8 (zincblende, 298 K).", "Measured: static permittivity 9.8 (300 K)."], "structure": {"cell": {"a": 5.479}, "sites": [["Al", "4a", 0, 0, 0], ["P", "4c", 0.25, 0.25, 0.25]], "relaxed_in": "r²SCAN", "starting_structure": "a measured one from the Crystallography Open Database"}, "ground_state": {"method": "r²SCAN", "program": "our DFT code", "energy_above_hull_meV_per_atom": 0, "band_gap_eV": 1.93, "magnetic_order": "none"}, "notes_on_the_results": {"notes": ["A second learned potential, PET-MAD, gives its own expansion, likewise of a structure that it relaxed, which moves the gap by +11 meV at 0 K and +15 meV at 300 K, with a slope of +0.030 meV/K.", "Halving that mesh moves the shifts at 0 and 300 K by 2 and 2 meV, and the slope by 0.02 meV/K.", "In VASP's runs for the vibrations, the gap between the wave vectors of the ground state's edges is 1.93 eV before any shift."]}, "run_times": {"this_property": ["Our DFT code, r²SCAN single point, 8 runs (2 atoms): from 1 s (6×6×6 k-mesh) to 3 s (1,024 k-points) on 4 vCPUs (Intel Xeon), summing to 12 s.", "Our DFT code, r²SCAN DFPT permittivity and Born charges with their ground state (2 atoms, 6×6×6 k-mesh, 6×6×6 k-mesh for the field's response in a reduced basis): 8 s on 4 vCPUs (Intel Xeon 6975P-C).", "The learned potential PET-OMAD, relaxation, and quasi-harmonic phonons in supercells (2-atom unit cell): 18 s on 4 vCPUs (Intel Xeon).", "Our DFT code, r²SCAN single point with band energies, 7 runs (2 atoms, 6×6×6 k-mesh, bands at 32 k-points): 1 to 3 s each on 4 vCPUs (Intel Xeon), summing to 11 s.", "The learned potential PET-MAD, relaxation, and quasi-harmonic phonons in supercells (2-atom unit cell): 26 s on 4 vCPUs (Intel Xeon)."]}}